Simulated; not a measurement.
{"formula": "LiMg4Os2H13", "space_group": "P6_3/mmc", "property": "point defect", "of": {"defect": "Cu on Mg's site", "site": ["Mg", "4e", 0, 0, 0.1493]}, "method": {"name": "r²SCAN supercell at one k-point, searched from several starting structures in PBEsol, corrected for its size, and set against HSE06's band edges", "program": "VASP 6.6.1, with our DFT code for the band edges and the permittivity, and pydefect 0.10.1 for the correction", "known_error": "Twenty-nine levels of Ti to Cu, nearly all in tetrahedral semiconductors, were 0.2 eV from measured ones on average, but both in gaps of over 3.5 eV were 0.8 too high; formation energies were 0.5 eV off for Schottky and Frenkel pairs, nearly all in halides, and a like calculation of neutral oxygen vacancies was 0.8 eV off."}, "notes": ["The band edges are HSE06's, by our DFT code, 4.6 eV apart. Aligned by the mean electrostatic potential, HSE06's valence-band top lies 0.60 eV below r²SCAN's, and its conduction-band bottom 0.28 eV above r²SCAN's, whose gap is 3.71 eV with the supercell's settings. These values leave out spin–orbit coupling, which narrows the ground state's gap by 0.13 eV. Unless it is said below, a deep level stays put while those edges move, so its depth changes by that edge's shift.", "The remaining notes are on the crystal's structure and ground state.", "The gap in r²SCAN is typically 20 to 30% too narrow, by our tests.", "With spin–orbit coupling a gap in r²SCAN is usually too narrow, so it needn't be nearer the real one than the gap without."], "caution": "Some of these results are doubtful; see the notes after them.", "structure": {"cell": {"a": 4.696, "c": 18.359}, "sites": [["Li", "2c", "1/3", "2/3", 0.25], ["Mg", "4e", 0, 0, 0.1493], ["Mg", "4f", "1/3", "2/3", 0.5525], ["Os", "4f", "1/3", "2/3", 0.1046], ["H", "2b", 0, 0, 0.25], ["H", "12k", 0.1648, 0.3296, 0.0514], ["H", "12k", 0.4992, 0.9984, 0.1604]], "relaxed_in": "r²SCAN", "starting_structure": "a calculated one from the Materials Project"}, "values": {"stable_charges": null, "transition_levels": null, "formation_energy_with_fermi_level_at_valence_band_top_eV": null, "formation_energy_with_fermi_level_in_mid_gap_eV": null}, "ground_state": {"method": "r²SCAN", "program": "our DFT code", "energy_above_hull_meV_per_atom": 0, "magnetic_order": "none"}, "notes_on_the_results": {"notes": ["Charges from +3 to −3 were calculated, in a supercell of 160 atoms whose images lie 9.4 Å apart. There, at one mean-value k-point, away from Γ, VASP relaxed 26 defect structures with PBEsol, and then, with r²SCAN, the best at each charge that the defect held. A relaxation stops, often at its first step in the second functional, once it is predicted to gain under 4 meV more in the first or 8 meV in the second, and that gain is counted. One that runs out of steps may have up to 50 meV left. The size correction (after Kumagai and Oba) uses a static permittivity of 8.5 to 18.9 by axis. Of two sites it is on the one that is lowest at a charge of −1, by 0.42 eV in PBEsol. Its other charges were started only there, and on another site its levels may differ.", "The defect's levels aren't settled, since at a charge of +3 a run didn't finish or didn't settle.", "The study goes on without counting those runs of the defect, so none of the numbers below is settled. As the Fermi level rises through the gap, the defect's charge goes from +3 to +2, then +1, then −1. (+3/+2) lies 1.05 eV above the valence-band top and 3.54 eV below the conduction-band bottom. (+2/+1) lies 1.14 eV above the valence-band top and 3.45 eV below the conduction-band bottom. (+1/−1) lies 2.30 eV above the valence-band top and 2.29 eV below the conduction-band bottom. It takes more than one electron at once (negative U), and there the charge 0 lies 0.75 eV higher. A missing state could only deepen the acceptor level.", "At a charge of −1, it has 3 H at 1.61 to 1.76 Å, where Mg had 4 H at 1.85 to 2.24 Å (of which 3 H are now 2.49 to 3.07 Å away), and lies 0.8 Å off the site. At a charge of +1, it has 4 H at 1.76 to 1.98 Å, where Mg had 4 H at 1.85 to 2.24 Å, and lies 0.8 Å off the site, and one H atom has moved 2.0 Å off its site. At a charge of +2, with one unpaired electron and 67% of the atoms' spin on one Cu and one Os, it has 4 H at 1.83 to 2.17 Å, where Mg had 4 H at 1.85 to 2.24 Å, and lies 0.7 Å off the site, and one H atom has moved 2.0 Å off its site. At a charge of +3, it has 5 H at 1.88 to 2.26 Å, where Mg had 5 H at 1.85 to 2.36 Å (of which 1 H is now 2.32 Å away), and lies 0.6 Å off the site, and one H atom has moved 1.9 Å off its site.", "Formation energy, not settled: 3.03 eV with the Fermi level in mid-gap (−1.45 eV at the valence-band top and 0.74 eV at the conduction-band bottom), with chemical potentials, counted from the elements at 0 K, of −0.28 eV for Cu and 0.00 eV for Mg, in equilibrium with elemental Mg, solid Mg₂Cu from the Materials Project, solid Li₄OsH₆ from the Materials Project and solid Mg₂OsH₄ (structure by analogy). By these energies the crystal can't form from H₂ at 1000 K and 1 bar (−0.71 eV for H), so the growth that needs the least of that gas is taken, whether or not it is the best. Where the energy is below zero, the defect would form until it had moved the Fermi level.", "At a charge of +2 the defect can capture an electron from the conduction-band bottom, which frees 3.45 eV. Its luminescence isn't settled, since its levels aren't, so these numbers are only for information. The atoms then move, by 2.7 amu^½ Å in mass-weighted distance, and give 0.90 eV to phonons, so the emission peaks at 2.55 eV. Of that relaxation, 0.29 eV is the correction for the cell's size, mostly for the ions' polarisation beyond it. The motion and its forces are only those within the cell. By the forces that set off that motion, the phonons' mean energy is 72 meV, and so the Huang–Rhys factor is 13. That makes the band 0.60 eV wide at half its height in the cold, and 0.64 eV at 300 K. The two states' parabolas cross 1.8 eV up, which is the classical barrier to capture without light. Any error in HSE06's gap passes into these energies.", "At a charge of +3 at least one starting structure didn't settle, or rearranged the whole cell, and is left out. Where Cu has a partly filled d or f shell, its levels are less sure, since r²SCAN misplaces such a shell.", "No charge more positive than +3 was calculated, though it may reach one, so a level may be missing, and the formation energy too high. Each charge's spin was chosen at a k-point that splits degenerate levels, and in PBEsol unless another came close there, so a higher one may be the true one. Only the nearest neighbours are listed, so longer bonds may be left out."]}, "run_times": {"this_property": ["Our DFT code, HSE06 single point with band energies (40 atoms, 16 k-points, bands at 1 k-point): 35 s on 16 vCPUs (AMD EPYC).", "Our DFT code, r²SCAN single point with band energies (40 atoms, 72 k-points, bands at 4 k-points): 14 s on 4 vCPUs (AMD EPYC).", "Our DFT code, r²SCAN DFPT Γ-point phonons, permittivity and Born charges with their ground state (40 atoms, 50 k-points, further k-points of its own for the field's response): 68 s on 16 vCPUs (AMD EPYC).", "pydefect, finite-size charge corrections, 28 runs: 2 to 4 s each on 4 vCPUs (AMD EPYC), summing to 81 s.", "Its runs, timed or not, include those on the perfect crystal, and any on an element, but not those behind its hull of competing phases."]}}